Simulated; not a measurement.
{"formula": "Mg14NiAlO16", "space_group": "Pmmm", "property": "band gap and magnetic moments under pressure", "method": {"name": "r²SCAN+U (U = 2.4 eV on Ni), from cells of slightly less and more volume with the shape and atoms relaxed, at 0 K", "program": "dft", "known_error": "In our tests of r²SCAN on nine mostly stiff crystals without moments, the gap's dE/d ln V was on average 1.0 eV from the measured one and its dE/dP 7 meV per GPa, though a soft crystal's error per GPa can be many times that, and those tests say nothing of a magnet's slopes."}, "notes": ["The remaining notes are on the crystal's structure and ground state.", "In our tests on oxides, the gap in r²SCAN with a U missed measured ones by 0.5 eV on average, and was about as often too wide as too narrow.", "r²SCAN+U can choose the wrong magnetic order, or give one to a crystal that really has none."], "caution": "The crystal's structure or ground state is in some doubt; see the notes after the results.", "values": {"gap_slope_with_pressure_meV_per_GPa": 32.2, "gap_slope_with_log_volume_eV": -5.41, "least_direct_gap_slope_with_log_volume_eV": null, "log_moment_slope_with_log_volume": null, "hydrostatic_bulk_modulus_GPa": 168}, "structure": {"cell": {"a": 4.169, "b": 8.341, "c": 8.534}, "sites": [["Mg", "1a", 0, 0, 0], ["Mg", "1c", 0, 0, 0.5], ["Mg", "2o", 0.5, 0.2537, 0], ["Mg", "2p", 0.5, 0.25, 0.5], ["Mg", "2s", 0.5, 0, 0.2481], ["Mg", "2t", 0.5, 0.5, 0.245], ["Mg", "4u", 0, 0.2534, 0.2458], ["Ni", "1e", 0, 0.5, 0], ["Al", "1g", 0, 0.5, 0.5], ["O", "1b", 0.5, 0, 0], ["O", "1d", 0.5, 0, 0.5], ["O", "1f", 0.5, 0.5, 0], ["O", "1h", 0.5, 0.5, 0.5], ["O", "2m", 0, 0.2439, 0], ["O", "2n", 0, 0.2606, 0.5], ["O", "2q", 0, 0, 0.254], ["O", "2r", 0, 0.5, 0.2883], ["O", "4v", 0.5, 0.2512, 0.2504]], "relaxed_in": "r²SCAN+U (U = 2.4 eV on Ni)", "starting_structure": "a calculated one from the Materials Project"}, "ground_state": {"method": "r²SCAN+U", "program": "dft", "energy_above_hull_meV_per_atom": 69, "band_gap_eV": 1.71, "magnetic_order": "antiferromagnetic"}, "notes_on_the_results": {"notes": ["With 2% less and more volume (steps of 0.02 in ln V), and the shape and atoms relaxed, in the same magnetic order, the pressure changes by +3.50 and −3.22 GPa, which is a bulk modulus of 168 GPa. Each 1% of volume changes a by 0.31%, b by 0.31% and c by 0.38%.", "The r²SCAN+U gap changes by +110 meV when squeezed and by −106 meV when stretched, so dE/d ln V is −5.41 eV and dE/dP is 32.2 meV per GPa.", "The least direct gap is given no slope, since the cell folds the bands of a smaller one.", "The moments are too weak for a slope, at 0.035 μB per atom. From the squeezed cell to the stretched one, the integral of the spin density's size is 0.035, 0.035 and 0.035 μB per atom.", "The remaining notes are on the crystal's structure and ground state.", "The lowest calculated mixture of competing phases rests on the fitted energy of Ni, with which that metal's compounds are usually off by 0.1 eV for each of its atoms, and seldom by over 0.3. Alloys and other metal-rich compounds of Ni are left out in r²SCAN+U, and one of them might lower the mixture."]}, "run_times": {"this_property": ["r²SCAN+U relaxation in a fixed cell, 6 runs (64 atoms, 96 k-points, spin-polarised): from 69 s (3 steps) to 2.4 min (4 steps) on 16 vCPUs (Intel Xeon), summing to 10 min.", "r²SCAN+U single point with band energies, 3 runs (64 atoms, 96 k-points, bands at 12 k-points, spin-polarised): 50 s to 1.8 min each on 16 vCPUs (Intel Xeon), summing to 4.1 min.", "Together these used 3.9 vCPU-hours."]}}